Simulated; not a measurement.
{"formula": "HfV4Mn5", "space_group": "P4/mmm", "property": "relaxed structure and formation energy", "method": {"name": "r²SCAN", "program": "dft", "known_error": "On magnetic metals in our tests, it missed measured formation enthalpies by 0.08 eV per atom and volumes by 2% on average. Its competing phases and elements may have used any of our builds. Put on one zero, their energies agreed within 0.13 meV per atom in nine of ten, but about one magnetic run in fifty ended in another state."}, "notes": ["A learned potential took the relaxation's first steps, and DFT finished it. No distortion of lower symmetry was looked for, except any that an order of spins or orbitals brings, so the crystal may be unstable against one.", "The values with spin–orbit coupling rest on a further run, with no atom moved and the spins started along c. All the others leave it out.", "The hull is built from a list of measured and predicted phases of these elements, in the same method. Most of those were relaxed by a learned potential and then loosely by DFT, which in a few left the potential's cell as it was.", "In our tests the cohesive energies of 22 transition metals missed by 0.4 eV per atom on average, and a compound carries its elements' errors in proportion.", "The states at the Fermi level are averaged over about 0.1 eV.", "A label such as V1 counts that element's sites, in the structure's order.", "The formation energy is relative to hcp Hf, bcc V and antiferromagnetic δ-Mn (lower in r²SCAN than its usual form).", "Our list of phases has no other structure of this formula, so none was compared.", "r²SCAN can give a metal moments that are too large, or that the real one lacks, and can choose the wrong order.", "r²SCAN's large moments on V or Mn made several metals' volumes over 5% too large in our tests."], "structure": {"cell": {"a": 3.015, "c": 15.697}, "sites": [["Hf", "1a", 0, 0, 0], ["V", "2g", 0, 0, 0.2135], ["V", "2g", 0, 0, 0.4049], ["Mn", "1d", 0.5, 0.5, 0.5], ["Mn", "2h", 0.5, 0.5, 0.1248], ["Mn", "2h", 0.5, 0.5, 0.3111]], "relaxed_in": "r²SCAN", "before_relaxation": {"source": "a calculated one from the Alexandria database", "space_group": "P4/mmm", "cell": {"a": 2.924, "c": 14.784}, "sites": [["Hf", "1a", 0, 0, 0], ["V", "2g", 0, 0, 0.2084], ["V", "2g", 0, 0, 0.4029], ["Mn", "1d", 0.5, 0.5, 0.5], ["Mn", "2h", 0.5, 0.5, 0.1178], ["Mn", "2h", 0.5, 0.5, 0.3084]]}}, "values": {"formation_energy_eV_per_atom": -0.185, "energy_above_hull_meV_per_atom": 28, "cohesive_energy_eV_per_atom": 4.3, "band_gap_eV": 0.0, "states_at_fermi_level_per_eV_per_atom": 0.64, "unenhanced_sommerfeld_coefficient_mJ_per_K2_per_mol_of_atoms": 1.51, "density_g_per_cm3": 7.65, "volume_Å3_per_atom": 14.27, "magnetic_order": "ferrimagnetic", "kind_of_order_is_decided_in_this_method": true, "net_moment_μB_per_formula_unit": 3.57, "formation_energy_with_spin_orbit_eV_per_atom": -0.187, "band_gap_with_spin_orbit_eV": 0.0, "states_at_fermi_level_with_spin_orbit_per_eV_per_atom": 0.64, "dimensions_of_bonding": 3, "is_polar": false, "nearest_neighbours_Å": {"V–Mn": 2.55, "Hf–Mn": 2.9}, "neighbours": {"Hf": "8 Mn at 2.90 Å, 4 Hf at 3.01 Å and 2 V at 3.35 Å", "V1": "8 Mn (4 at 2.55 and 4 at 2.62 Å), 5 V at 3.01 Å and 1 Hf at 3.35 Å", "V2": "8 Mn (4 at 2.59 and 4 at 2.60 Å) and 6 V (1 at 2.98 and 5 at 3.01 Å)", "Mn1": "8 V at 2.60 Å and 6 Mn (2 at 2.97 and 4 at 3.01 Å)", "Mn2": "4 V at 2.55 Å, 4 Hf at 2.90 Å and 5 Mn (1 at 2.92 and 4 at 3.01 Å)", "Mn3": "8 V (4 at 2.59 and 4 at 2.62 Å) and 6 Mn (1 at 2.92, 1 at 2.97 and 4 at 3.01 Å)"}, "lowest_mixture_of_other_formulas": [{"formula": "VMn", "space_group": "Pm-3m", "share_of_atoms": 0.7, "formation_energy_eV_per_atom": -0.224, "structure_is_from": "the Materials Project"}, {"formula": "HfMn2", "space_group": "P6_3/mmc", "share_of_atoms": 0.15, "formation_energy_eV_per_atom": -0.192, "structure_is_from": "the Materials Project"}, {"formula": "HfVMn", "space_group": "Imma", "share_of_atoms": 0.15, "formation_energy_eV_per_atom": -0.188, "structure_is_from": "OQMD"}], "energy_above_that_mixture_meV_per_atom": 28}, "run_times": {"relaxation_and_ground_state": ["The learned potential PET-OMat, first guess at the structure, which DFT may not use (10 atoms): 8 s on 4 vCPUs (Intel Xeon).", "r²SCAN single point (10 atoms, 64 k-points, spin-polarised): 65 s on 4 vCPUs (Intel Xeon).", "r²SCAN single point (20 atoms, 196 k-points, spin-polarised, light settings): 6.2 min on 16 vCPUs (Intel Xeon).", "r²SCAN relaxation, 6 runs (10 atoms, spin-polarised): from 18 s (288 k-points, 3 steps) to 69 s (288 k-points, 9 steps) on 16 vCPUs, summing to 4.0 min.", "r²SCAN single point, 73 runs (10 atoms, spin-polarised, light settings): from 19 s to 2.4 min (both of those: 324 k-points) on 4 vCPUs (Intel Xeon), summing to 67 min.", "r²SCAN single point, 10 runs (spin-polarised): from 11 s (10 atoms, 676 k-points) to 54 s (20 atoms, 200 k-points, light settings) on 16 vCPUs, summing to 3.9 min.", "r²SCAN single point with band energies (10 atoms, 676 k-points, bands at 169 k-points, spin-polarised): 29 s on 16 vCPUs (Intel Xeon).", "r²SCAN single point with density of states (10 atoms, 162 k-points, 1,296-point k-mesh for the density of states, spin-polarised): 20 s on 16 vCPUs (Intel Xeon).", "r²SCAN+SOC single point with density of states (10 atoms, 162 k-points, 1,296-point k-mesh for the density of states): 78 s on 16 vCPUs (Intel Xeon).", "Together these used 8.9 vCPU-hours."]}}